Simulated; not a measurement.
{"formula": "Cs2BaAs2O6", "space_group": "C2/m", "property": "spin–orbit splittings at the band edges", "method": {"name": "r²SCAN with spin–orbit coupling", "program": "dft", "known_error": "In our tests on 11 semiconductors with no atom heavier than tellurium, r²SCAN's split-off energies were typically 5% under the measured ones (in Carrier and Wei, arXiv:cond-mat/0403409), while its gaps are usually too narrow, and its spin splittings have had only one test against measurement (Sakano et al., arXiv:1205.3005)."}, "notes": ["The bands, and so the gap, were made self-consistent with spin–orbit coupling, with no atom moved.", "The crystal has an inversion, which with time reversal keeps every level twofold, so no band's spins are split.", "Coordinates of k are in the reciprocal axes of the conventional cell.", "The remaining notes are on the crystal's structure and ground state.", "The gap in r²SCAN is typically 20 to 30% too narrow, by our tests."], "structure": {"cell": {"a": 11.315, "b": 6.464, "c": 7.577, "beta": 123}, "sites": [["Cs", "4i", 0.2175, 0, 0.6978], ["Ba", "2a", 0, 0, 0], ["As", "4i", 0.4539, 0, 0.3119], ["O", "4i", 0.2765, 0, 0.1809], ["O", "8j", 0.0161, 0.2835, 0.2646]], "relaxed_in": "r²SCAN", "starting_structure": "a calculated one from the Alexandria database"}, "values": {"r²SCAN_gap_without_the_coupling_eV": 4.29, "r²SCAN_gap_with_the_coupling_eV": 4.29, "valence_top_at": "zone-boundary point k = (0, 0, 0.5)", "conduction_bottom_at": "zone-boundary point k = (1, 0, −0.5)", "valence_spin_splitting_meV": 0, "valence_spin_splitting_coefficient_α_eV_Å": 0, "conduction_spin_splitting_meV": 0, "conduction_spin_splitting_coefficient_α_eV_Å": 0}, "ground_state": {"method": "r²SCAN", "program": "dft", "energy_above_hull_meV_per_atom": 41, "magnetic_order": "none"}, "notes_on_the_results": {"notes": ["Without the coupling, neither edge is a threefold level that lies clear of the other bands, so no split-off energy is given."]}, "run_times": {"this_property": ["r²SCAN+SOC single point with band energies (11 atoms, 45 k-points, with a search for the band edges over many further k-points): 27 s on 16 vCPUs (Intel Xeon)."]}}